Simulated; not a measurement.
{"formula": "C16H12FIO3S", "space_group": "P-1", "property": "orbital make-up of the electronic states", "method": {"name": "r²SCAN+rVV10, with Löwdin's projections of the states", "program": "our DFT code", "known_error": "In our tests on 61 crystals, our DFT code and VASP agreed within 0.05 eV on a centre and 1 point on a share nine times in ten, but another choice of orbitals often changes a share by 10 to 60% of itself, and typically moves a centre by 0.1 eV, or by 0.3 for an early metal's d and 0.7 for a metal's p."}, "notes": ["Our DFT code projects the states on free atoms' orbitals, made orthogonal by Löwdin's method, and our own script averages over energy, so counts and shares are approximate.", "A shell's centre is the mean energy of the middle 80% of its filled states, over all its element's atoms, and its marks are the means around their 10% and 90% points. Its count includes its share of the bonds, so a formally empty shell has one too.", "Energies are from the valence-band top, and states are counted down to −12 eV. A shell may have gaps between its marks, so its centre is a mean and needn't be a level. Weight in a distant band can pull a mark far out, and the centre too.", "The shares of the highest filled and the lowest empty state are means over any states that are degenerate with them. Those within 0.3 eV can differ, since a flatter band nearby can outweigh that state.", "The rest of the states lies in shells that aren't named, such as most elements' outer s, or in no orbital, as between the atoms.", "These states are calculated without spin–orbit coupling, which would split I 5p.", "The remaining notes are on the crystal's structure and ground state.", "In a crystal of molecules, the gap in r²SCAN+rVV10 was typically 35 to 45% narrower than by G₀W₀ in our tests."], "caution": "Some of these results are doubtful; see the notes after them.", "values": {"filled_shells": {"C 2p": {"electrons_per_atom": 2.7, "centre_eV": -4.88, "lower_mark_eV": -9.1, "upper_mark_eV": -1.1}, "H 1s": {"electrons_per_atom": 0.7, "centre_eV": -5.43, "lower_mark_eV": -9.3, "upper_mark_eV": -3.2}, "O 2p": {"electrons_per_atom": 4.5, "centre_eV": -4.14, "lower_mark_eV": -7.8, "upper_mark_eV": -2.1}, "S 3p": {"electrons_per_atom": 1.6, "centre_eV": -7.42, "lower_mark_eV": -10.5, "upper_mark_eV": -4.9}, "I 5p": {"electrons_per_atom": 5.0, "centre_eV": -1.67, "lower_mark_eV": -4.4, "upper_mark_eV": -0.4}, "F 2p": {"electrons_per_atom": 5.2, "centre_eV": -6.1, "lower_mark_eV": -9.2, "upper_mark_eV": -3.3}}, "shares_within_0.3_eV_of_the_valence_band_top_percent": {"C 2p": 75, "I 5p": 18, "O 2p": 4, "H 1s": 3, "the rest": 1}, "shares_within_0.3_eV_of_the_conduction_band_bottom_percent": {"C 2p": 63, "I 5p": 11, "O 2p": 4, "H 1s": 4, "S 3p": 2, "F 2p": 1, "the rest": 15}, "shares_of_the_highest_filled_state_percent": {"C 2p": 68, "I 5p": 24, "O 2p": 5, "H 1s": 2, "the rest": 1}, "shares_of_the_lowest_empty_state_percent": {"C 2p": 53, "I 5p": 18, "H 1s": 5, "O 2p": 2, "S 3p": 2, "F 2p": 1, "the rest": 20}}, "structure": {"cell": {"a": 7.34, "b": 10.11, "c": 10.274, "alpha": 80.76, "beta": 77.36, "gamma": 83.62}, "sites": [["C", "2i", 0.0125, 0.168, 0.0385], ["C", "2i", 0.0543, 0.8736, 0.8165], ["C", "2i", 0.1079, 0.8058, 0.7072], ["C", "2i", 0.1591, 0.0235, 0.6433], ["C", "2i", 0.1799, 0.9014, 0.5925], ["C", "2i", 0.1892, 0.2704, 0.6331], ["C", "2i", 0.2119, 0.1452, 0.5695], ["C", "2i", 0.2612, 0.8971, 0.4567], ["C", "2i", 0.2711, 0.477, 0.8845], ["C", "2i", 0.2863, 0.5482, 0.7556], ["C", "2i", 0.293, 0.1393, 0.4344], ["C", "2i", 0.3173, 0.0177, 0.3819], ["C", "2i", 0.3888, 0.53, 0.3025], ["C", "2i", 0.4087, 0.6024, 0.1742], ["C", "2i", 0.4251, 0.3993, 0.9205], ["C", "2i", 0.4555, 0.5458, 0.6622], ["H", "2i", 0.0219, 0.276, 0.0167], ["H", "2i", 0.0519, 0.2812, 0.6997], ["H", "2i", 0.0843, 0.8603, 0.0173], ["H", "2i", 0.15, 0.118, 0.0025], ["H", "2i", 0.1403, 0.4808, 0.957], ["H", "2i", 0.2031, 0.3592, 0.5575], ["H", "2i", 0.2548, 0.5346, 0.3721], ["H", "2i", 0.2943, 0.267, 0.6949], ["H", "2i", 0.2788, 0.8046, 0.4134], ["H", "2i", 0.3372, 0.2306, 0.3696], ["H", "2i", 0.4163, 0.3418, 0.0199], ["H", "2i", 0.4645, 0.6017, 0.5619], ["O", "2i", 0.0749, 0.404, 0.1905], ["O", "2i", 0.0809, 0.0062, 0.7783], ["O", "2i", 0.0928, 0.6205, 0.5688], ["S", "2i", 0.0852, 0.6369, 0.707], ["I", "2i", 0.4528, 0.0195, 0.1784], ["F", "2i", 0.2592, 0.6774, 0.1398]], "relaxed_in": "r²SCAN+rVV10", "starting_structure": "a measured one from the Crystallography Open Database"}, "ground_state": {"method": "r²SCAN+rVV10", "program": "our DFT code", "energy_above_hull_meV_per_atom": 250, "magnetic_order": "none"}, "notes_on_the_results": {"notes": ["What a shell has below the lowest energy that is counted, as in the 2s bands of N, O and F, is left out, so its count can be short. That limit may run through a band here, so the marks and centres of S 3p may depend on it."]}, "run_times": {"this_property": ["Our DFT code, r²SCAN+rVV10 single point with density of states (68 atoms, 36 k-points, 288-point k-mesh for the density of states): 4.6 min on 16 vCPUs (Intel Xeon)."]}}